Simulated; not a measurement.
{"property": "adsorption energy beyond DFT", "adsorbate": "AlMe2Cl", "adsorbate_name": "chlorodimethylaluminium", "adsorbate_formula": "C2H6AlCl", "surface": "bare bixbyite Y₂O₃(111)", "series": ["Adsorption of the methylaluminium chlorides on bare bixbyite Y₂O₃(111), changing the number of Cl", "Adsorption of compounds of Al on bare bixbyite Y₂O₃(111), changing the ligands", "Adsorption of AlMe2Cl on bare oxides, changing the oxide", "Adsorption of AlMe2Cl on bixbyite Y₂O₃(111), changing how the surface is ended"], "definition": "The energy of the slab with one adsorbate, less those of the relaxed clean slab and the free adsorbate, so that a negative one means binding. It has no zero-point, thermal or spin–orbit term.", "slab": "The slab was cut from the bulk crystal, with 3 trilayers, of which the lowest is held. Its back is bare and relaxed. Its cell has 72 O and 48 Y, and one adsorbate on one side, which is 0.52 per nm².", "structures": "A value beyond DFT is from single points on r²SCAN+rVV10's lattice and structures, and not at its own minimum. The structure with the adsorbate is the lowest found in which it stays whole, from poses that learned potentials proposed. Its Al is bonded to 1 O of the surface; its Cl is bonded to 2 Y of the surface.", "methods": {"RPA": "Exact exchange and the RPA's correlation on PBEsol's orbitals, with PAW, cutoffs of 570 eV for the orbitals and 200 eV for the response, and the DFT code's own corrections for that cutoff and for the mesh. It takes the whole slab, without spin, in a cell 22 Å high, with the Γ point, and the free adsorbate in a box. rSE adds renormalised single excitations.", "the functionals": "Plane-wave PAW DFT, with a dipole correction and Gaussian smearing of 0.01 eV, extrapolated to none. r²SCAN+rVV10 relaxed the slabs at a cutoff of 570 eV with the Γ point. rev-vdW-DF2, RPBE-D3, HSE06-D3 and ωB97M-V are self-consistent single points on those structures, at 510 eV (570 for ωB97M-V). D3 is the dftd3 library's, with zero damping for RPBE and Becke–Johnson damping for HSE06. The free adsorbate is in a box, at Γ, relaxed from a conformer that the learned potential OrbMol chose. The DFT code's cutoffs are the middle of a smooth edge, and its single points have its search for lower electronic states. The slab's runs have no spin, and that with the adsorbate was tested for a magnetic state."}, "known_errors": {"beyond DFT": "This sort of face and adsorbate is unchecked against measurements. Against 13 measured energies of small molecules on bare TiO₂, RPA+rSE erred by 0.23 eV (29%) on average, nearly all by binding too strongly, which missed our marks; RPA erred by 0.06 eV (8%) on average, which met our marks; r²SCAN+rVV10 erred by 0.14 eV (18%) in the same cases. rSE can overshoot in bonds to a metal with an empty d shell. In 76 adsorptions on covalent faces, mostly weak ones (with a median of 0.4 eV), correcting a cluster to CCSD(T) moved RPA+rSE by 0.03 eV (6%) on average, and the RPA alone lay 0.09 eV (17%) from the result. In tests of convergence alone, a finer mesh or a higher response cutoff moved the RPA by 0.01 eV (1%) on average.", "the functionals": "Against 25 measured energies of small molecules on bare MgO, TiO₂ and ZnO, r²SCAN+rVV10 passed our check. It missed them by 0.12 eV on average (20% of their mean), always binding too strongly, and changes between like cases by 0.08 eV (23%). The other methods' errors in the energies were 9% in rev-vdW-DF2, 17% in RPBE-D3, 24% in HSE06-D3 and 19% in ωB97M-V. None of those adsorbates had Al or Cl, so this case counts as unchecked. In 76 adsorptions of molecules on silicon and, less often, its oxide and nitride, mostly weak ones, the mean differences from our values corrected to CCSD(T) were 8% (0.05 eV) for r²SCAN+rVV10, 10% for rev-vdW-DF2, 12% for ωB97M-V, 15% for RPBE-D3 and 17% for HSE06-D3. In 70 random cases, two searches that were at least as thorough as this one differed by over 0.05 eV in five (by up to 1.2 eV, or about 50%), and in a sixth only one of them found a minimum with the molecule whole. So a lower structure is missed in a few per cent or more. In 25 cases, 1.3 to 2 times the area moved the energy by 0.02 eV on average (1%), and 0.19 at most. In 27 cases on nine crystalline faces, a slab half as thick again moved it by 0.01 eV on average (1%) and 0.08 at most, but on rutile TiO₂(110) the thickness moved it by up to 0.3 eV (12%)."}, "notes": ["The energies count from a single molecule, but its vapour can be largely dimers or larger clusters, from which it would bind less strongly."], "doubts": ["Some of these results are doubtful; see the notes after them."], "adsorption_energy_eV": {"RPA+rSE": -3.45, "RPA": -3.39, "r²SCAN+rVV10": -3.6, "rev-vdW-DF2": -3.24, "RPBE-D3": -3.1, "HSE06-D3": -3.78, "ωB97M-V": -3.75}, "agreement": "All the methods agree on the sign.", "parts_of_RPA+rSE_eV": {"without_correlation": -2.99, "RPA_correlation": -0.4, "single_excitations": -0.06}, "structure": {"about": "In Å, from the slab's nearest atom, with z along the outward normal.", "cell_ang": [[14.966, 0.0, 0.0], [-7.483, 12.961, 0.0], [0.0, 0.0, 29.0]], "adsorbate": ["Al 0.13 0.66 1.64", "C 1.60 -0.14 2.64", "H 1.86 0.44 3.53", "H 2.52 -0.24 2.04", "H 1.35 -1.15 2.98", "C -1.54 1.32 2.41", "H -2.17 0.50 2.75", "H -2.13 1.91 1.70", "H -1.34 1.96 3.28", "Cl 1.30 2.81 0.91"], "nearest_atoms_of_the_slab": ["O 0.00 0.00 0.00", "O -2.06 3.03 -0.72", "Y 1.95 0.83 -1.08", "O 3.85 -0.17 -0.54", "Y -0.26 4.11 -1.36", "O -3.58 0.21 -0.54", "Y -1.67 1.00 -1.32", "O 0.32 2.05 -2.04", "O 1.67 5.22 -1.63", "O 3.42 2.25 -1.89", "Y 3.81 4.39 -1.19", "O 1.79 -3.17 -0.20", "Y 0.03 -2.15 -0.99"]}, "notes_on_the_results": {"doubts": ["It counts as whole, but has 1 Al–Cl bond stretched by over 18%, and so has gone part of the way to a reaction."]}, "run_times": ["the RPA on PBEsol's orbitals, in the DFT code, 2 runs (120 to 130 atoms): 113 to 122 s each on one H200.", "the RPA on PBEsol's orbitals, for the free adsorbate, in the DFT code (10 atoms): 28 s on one H100."]}